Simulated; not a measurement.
{"material": "amorphous Tb₀.₆Si₀.₄O₁.₇ on GaN", "family": "amorphous insulators on GaN and silicon carbide", "design": {"channel": "GaN", "host": "Tb", "guest": "Si", "share": 0.4, "nitrogen": 0}, "what": "one periodic stack of amorphous Tb₀.₆Si₀.₄O₁.₇ and GaN(0001), with two interfaces", "formula": "Ga120Tb24H18N120O77Si16", "method": "Quenched from the melt with the learned potential PET-MAD, and partly relaxed in r²SCAN (our DFT code) with the channel's inner planes held. The barriers use this stack's line-up, HSE06 edges for the channel, and dielectric-dependent PBE0 edges for the vibrating glass. The channel is two mirrored halves, whose backs are capped with hydrogen and face each other across a gap.", "check_against_measurements": {"summary": "Barriers for holes were compared with 18 photoemission values from three groups, mostly of simple oxides on GaN. A change of insulator within one group's values was 0.63 eV off, against 1.03 eV for predicting no change, but among the metal oxides alone it was hardly better than predicting no change. Barriers for electrons failed the same check (1.6 eV off, no better than no change), and oxynitrides, the interface's own dipole and the other properties are unchecked.", "properties": {"barrier for holes": {"bar": "missed, with an error in a change of 0.63 eV, where 0.5 was allowed and predicting no change gives 1.03", "least_change_taken_as_resolved": "0.65 eV"}}, "failed": {"barrier for electrons": "an error in a change of 1.63 eV, against a bar of 0.50 and 1.60 for predicting no change"}}, "known_limit": "Against 12 measured cases on GaN and SiC, ten of this method's conduction edges were within about 0.8 eV, as often high as low. MgO's was about 3 eV too low, and that of an oxide of Al and Ti 1.5 eV too high. So a change in the barrier for electrons between insulators was no better than predicting none. Where our DFT code holds a lanthanide's 4f shell in the core, it uses pslibrary's PAW files with an added f projector. That projector was set by agreement with VASP, so a repeat in VASP isn't wholly independent.", "caveats": ["The learned potential treated Tb as Y. DFT has Tb with its 4f shell in the core, so the edges leave out any 4f levels.", "By our own rule, a cell is partly crystallised if its cations' strongest Bragg peak is over half a perfect crystal's. Glassy ones have 0.15 to 0.4 of it, and some lie between.", "The hybrid's gaps of these glasses can miss those of real films by about 2 eV either way. Silica's is 9.9 eV against a measured 8.9 (Afanas'ev and Stesmans, 2000), and MgO's barriers on GaN are 2.3 eV for holes and 0.1 for electrons, against a measured 1.2 and 2.8 (Supardan and colleagues, 2019)."], "quench_ps": 13.8, "partly_crystallised": false, "strongest_bragg_peak_of_the_cations": 0.283, "barriers_ev": {"electrons": 2.212, "holes": 1.25}, "r2scan_gap_at_one_k_point_ev": 2.402, "largest_force_left_ev_angstrom": 0.398, "structure_from_learned_potential": {"lattice_angstrom": [[9.567, 5.524, 0.0], [-9.567, 5.524, 0.0], [0.0, 0.0, 46.275]], "sites_fractional": [["Ga", 0.0038, 0.5016, 0.6055], ["Ga", 0.172, 0.8333, 0.6019], ["Ga", 0.0014, 0.9966, 0.6038], ["Ga", 0.1607, 0.3276, 0.6049], ["Ga", 0.337, 0.6595, 0.6082], ["Ga", 0.3348, 0.1637, 0.6051], ["Ga", 0.492, 0.4898, 0.6061], ["Ga", 0.6717, 0.8312, 0.6101], ["Ga", 0.5054, 0.9978, 0.6104], ["Ga", 0.6707, 0.3336, 0.6062], ["Ga", 0.8364, 0.6647, 0.6052], ["Ga", 0.8357, 0.1636, 0.6044], ["N", 0.1751, 0.6663, 0.5923], ["N", 0.3415, 0.9987, 0.5924], ["N", 0.1677, 0.1645, 0.5915], ["N", 0.3299, 0.4941, 0.5921], ["N", 0.5031, 0.8295, 0.5951], ["N", 0.5012, 0.3296, 0.5924], ["N", 0.6646, 0.6602, 0.5944], ["N", 0.8337, 0.9946, 0.5922], ["N", 0.6669, 0.1635, 0.5932], ["N", 0.8365, 0.4996, 0.5918], ["N", 0.0012, 0.8296, 0.5907], ["N", 0.9978, 0.3343, 0.5912], ["Ga", 0.1684, 0.6659, 0.5499], ["Ga", 0.336, 0.0005, 0.5501], ["Ga", 0.167, 0.1667, 0.5497], ["Ga", 0.3329, 0.4998, 0.5501], ["Ga", 0.5005, 0.8332, 0.5519], ["Ga", 0.5005, 0.3332, 0.5502], ["Ga", 0.6662, 0.6664, 0.5511], ["Ga", 0.8325, 0.9985, 0.5501], ["Ga", 0.6658, 0.1657, 0.5508], ["Ga", 0.8337, 0.4997, 0.5499], ["Ga", 0.9996, 0.8326, 0.549], ["Ga", 0.9995, 0.3337, 0.5496], ["N", 0.0, 0.5, 0.5364], ["N", 0.1667, 0.8333, 0.5364], ["N", 0.0, 0.0, 0.5364], ["N", 0.1667, 0.3333, 0.5364], ["N", 0.3333, 0.6667, 0.5364], ["N", 0.3333, 0.1667, 0.5364], ["N", 0.5, 0.5, 0.5364], ["N", 0.6667, 0.8333, 0.5364], ["N", 0.5, 0.0, 0.5364], ["N", 0.6667, 0.3333, 0.5364], ["N", 0.8333, 0.6667, 0.5364], ["N", 0.8333, 0.1667, 0.5364], ["Ga", 0.0, 0.5, 0.4941], ["Ga", 0.1667, 0.8333, 0.4941], ["Ga", 0.0, 0.0, 0.4941], ["Ga", 0.1667, 0.3333, 0.4941], ["Ga", 0.3333, 0.6667, 0.4941], ["Ga", 0.3333, 0.1667, 0.4941], ["Ga", 0.5, 0.5, 0.4941], ["Ga", 0.6667, 0.8333, 0.4941], ["Ga", 0.5, 0.0, 0.4941], ["Ga", 0.6667, 0.3333, 0.4941], ["Ga", 0.8333, 0.6667, 0.4941], ["Ga", 0.8333, 0.1667, 0.4941], ["N", 0.1667, 0.6667, 0.4802], ["N", 0.3333, 1.0, 0.4802], ["N", 0.1667, 0.1667, 0.4802], ["N", 0.3333, 0.5, 0.4802], ["N", 0.5, 0.8333, 0.4802], ["N", 0.5, 0.3333, 0.4802], ["N", 0.6667, 0.6667, 0.4802], ["N", 0.8333, 1.0, 0.4802], ["N", 0.6667, 0.1667, 0.4802], ["N", 0.8333, 0.5, 0.4802], ["N", 0.0, 0.8333, 0.4802], ["N", 1.0, 0.3333, 0.4802], ["Ga", 0.1667, 0.6667, 0.4379], ["Ga", 0.3333, 1.0, 0.4379], ["Ga", 0.1667, 0.1667, 0.4379], ["Ga", 0.3333, 0.5, 0.4379], ["Ga", 0.5, 0.8333, 0.4379], ["Ga", 0.5, 0.3333, 0.4379], ["Ga", 0.6667, 0.6667, 0.4379], ["Ga", 0.8333, 1.0, 0.4379], ["Ga", 0.6667, 0.1667, 0.4379], ["Ga", 0.8333, 0.5, 0.4379], ["Ga", 0.0, 0.8333, 0.4379], ["Ga", 1.0, 0.3333, 0.4379], ["N", 0.0, 0.5, 0.4241], ["N", 0.1667, 0.8333, 0.4241], ["N", 0.0, 0.0, 0.4241], ["N", 0.1667, 0.3333, 0.4241], ["N", 0.3333, 0.6667, 0.4241], ["N", 0.3333, 0.1667, 0.4241], ["N", 0.5, 0.5, 0.4241], ["N", 0.6667, 0.8333, 0.4241], ["N", 0.5, 0.0, 0.4241], ["N", 0.6667, 0.3333, 0.4241], ["N", 0.8333, 0.6667, 0.4241], ["N", 0.8333, 0.1667, 0.4241], ["Ga", 0.0, 0.5, 0.3818], ["Ga", 0.1667, 0.8333, 0.3818], ["Ga", 0.0, 0.0, 0.3818], ["Ga", 0.1667, 0.3333, 0.3818], ["Ga", 0.3333, 0.6667, 0.3818], ["Ga", 0.3333, 0.1667, 0.3818], ["Ga", 0.5, 0.5, 0.3818], ["Ga", 0.6667, 0.8333, 0.3818], ["Ga", 0.5, 0.0, 0.3818], ["Ga", 0.6667, 0.3333, 0.3818], ["Ga", 0.8333, 0.6667, 0.3818], ["Ga", 0.8333, 0.1667, 0.3818], ["N", 0.1667, 0.6667, 0.368], ["N", 0.3333, 1.0, 0.368], ["N", 0.1667, 0.1667, 0.368], ["N", 0.3333, 0.5, 0.368], ["N", 0.5, 0.8333, 0.368], ["N", 0.5, 0.3333, 0.368], ["N", 0.6667, 0.6667, 0.368], ["N", 0.8333, 1.0, 0.368], ["N", 0.6667, 0.1667, 0.368], ["N", 0.8333, 0.5, 0.368], ["N", 0.0, 0.8333, 0.368], ["N", 1.0, 0.3333, 0.368], ["H", 0.3333, 1.0, 0.3459], ["H", 0.1667, 0.1667, 0.3459], ["H", 0.3333, 0.5, 0.3459], ["H", 0.5, 0.8333, 0.3459], ["H", 0.6667, 0.6667, 0.3459], ["H", 0.6667, 0.1667, 0.3459], ["H", 0.8333, 0.5, 0.3459], ["H", 0.0, 0.8333, 0.3459], ["H", 1.0, 0.3333, 0.3459], ["Ga", 0.9991, 0.5059, 0.0017], ["Ga", 0.1658, 0.8379, 1.0], ["Ga", 0.9889, 0.9993, 0.9972], ["Ga", 0.164, 0.338, 0.001], ["Ga", 0.3316, 0.6709, 0.0005], ["Ga", 0.3329, 0.1679, 0.0068], ["Ga", 0.4975, 0.5016, 0.9974], ["Ga", 0.6635, 0.8352, 0.9997], ["Ga", 0.5, 0.0012, 0.9988], ["Ga", 0.6669, 0.3335, 0.9993], ["Ga", 0.8273, 0.662, 0.9983], ["Ga", 0.8352, 0.1751, 0.0004], ["N", 0.1661, 0.6727, 0.0146], ["N", 0.3339, 0.0021, 0.0146], ["N", 0.1617, 0.1655, 0.0116], ["N", 0.333, 0.5016, 0.0135], ["N", 0.4989, 0.8358, 0.0142], ["N", 0.4989, 0.3367, 0.0136], ["N", 0.663, 0.6663, 0.0128], ["N", 0.8311, 0.0053, 0.0136], ["N", 0.6656, 0.1671, 0.0138], ["N", 0.8298, 0.5003, 0.0145], ["N", 0.9943, 0.8352, 0.0122], ["N", 0.0001, 0.3373, 0.0155], ["Ga", 0.1668, 0.6673, 0.0563], ["Ga", 0.3338, 0.9985, 0.0569], ["Ga", 0.1639, 0.1659, 0.0562], ["Ga", 0.3343, 0.5008, 0.0557], ["Ga", 0.5003, 0.8339, 0.0559], ["Ga", 0.5021, 0.336, 0.0564], ["Ga", 0.6664, 0.6666, 0.0552], ["Ga", 0.8329, 0.0007, 0.0557], ["Ga", 0.6666, 0.1665, 0.0558], ["Ga", 0.8329, 0.5003, 0.0561], ["Ga", 0.9986, 0.8332, 0.055], ["Ga", 0.9995, 0.3337, 0.0568], ["N", 0.0, 0.5, 0.07], ["N", 0.1667, 0.8333, 0.07], ["N", 0.0, 0.0, 0.07], ["N", 0.1667, 0.3333, 0.07], ["N", 0.3333, 0.6667, 0.07], ["N", 0.3333, 0.1667, 0.07], ["N", 0.5, 0.5, 0.07], ["N", 0.6667, 0.8333, 0.07], ["N", 0.5, 0.0, 0.07], ["N", 0.6667, 0.3333, 0.07], ["N", 0.8333, 0.6667, 0.07], ["N", 0.8333, 0.1667, 0.07], ["Ga", 0.0, 0.5, 0.1122], ["Ga", 0.1667, 0.8333, 0.1122], ["Ga", 0.0, 0.0, 0.1122], ["Ga", 0.1667, 0.3333, 0.1122], ["Ga", 0.3333, 0.6667, 0.1122], ["Ga", 0.3333, 0.1667, 0.1122], ["Ga", 0.5, 0.5, 0.1122], ["Ga", 0.6667, 0.8333, 0.1122], ["Ga", 0.5, 0.0, 0.1122], ["Ga", 0.6667, 0.3333, 0.1122], ["Ga", 0.8333, 0.6667, 0.1122], ["Ga", 0.8333, 0.1667, 0.1122], ["N", 0.1667, 0.6667, 0.1261], ["N", 0.3333, 1.0, 0.1261], ["N", 0.1667, 0.1667, 0.1261], ["N", 0.3333, 0.5, 0.1261], ["N", 0.5, 0.8333, 0.1261], ["N", 0.5, 0.3333, 0.1261], ["N", 0.6667, 0.6667, 0.1261], ["N", 0.8333, 1.0, 0.1261], ["N", 0.6667, 0.1667, 0.1261], ["N", 0.8333, 0.5, 0.1261], ["N", 0.0, 0.8333, 0.1261], ["N", 1.0, 0.3333, 0.1261], ["Ga", 0.1667, 0.6667, 0.1684], ["Ga", 0.3333, 1.0, 0.1684], ["Ga", 0.1667, 0.1667, 0.1684], ["Ga", 0.3333, 0.5, 0.1684], ["Ga", 0.5, 0.8333, 0.1684], ["Ga", 0.5, 0.3333, 0.1684], ["Ga", 0.6667, 0.6667, 0.1684], ["Ga", 0.8333, 1.0, 0.1684], ["Ga", 0.6667, 0.1667, 0.1684], ["Ga", 0.8333, 0.5, 0.1684], ["Ga", 0.0, 0.8333, 0.1684], ["Ga", 1.0, 0.3333, 0.1684], ["N", 0.0, 0.5, 0.1822], ["N", 0.1667, 0.8333, 0.1822], ["N", 0.0, 0.0, 0.1822], ["N", 0.1667, 0.3333, 0.1822], ["N", 0.3333, 0.6667, 0.1822], ["N", 0.3333, 0.1667, 0.1822], ["N", 0.5, 0.5, 0.1822], ["N", 0.6667, 0.8333, 0.1822], ["N", 0.5, 0.0, 0.1822], ["N", 0.6667, 0.3333, 0.1822], ["N", 0.8333, 0.6667, 0.1822], ["N", 0.8333, 0.1667, 0.1822], ["Ga", 0.0, 0.5, 0.2245], ["Ga", 0.1667, 0.8333, 0.2245], ["Ga", 0.0, 0.0, 0.2245], ["Ga", 0.1667, 0.3333, 0.2245], ["Ga", 0.3333, 0.6667, 0.2245], ["Ga", 0.3333, 0.1667, 0.2245], ["Ga", 0.5, 0.5, 0.2245], ["Ga", 0.6667, 0.8333, 0.2245], ["Ga", 0.5, 0.0, 0.2245], ["Ga", 0.6667, 0.3333, 0.2245], ["Ga", 0.8333, 0.6667, 0.2245], ["Ga", 0.8333, 0.1667, 0.2245], ["N", 0.1667, 0.6667, 0.2383], ["N", 0.3333, 1.0, 0.2383], ["N", 0.1667, 0.1667, 0.2383], ["N", 0.3333, 0.5, 0.2383], ["N", 0.5, 0.8333, 0.2383], ["N", 0.5, 0.3333, 0.2383], ["N", 0.6667, 0.6667, 0.2383], ["N", 0.8333, 1.0, 0.2383], ["N", 0.6667, 0.1667, 0.2383], ["N", 0.8333, 0.5, 0.2383], ["N", 0.0, 0.8333, 0.2383], ["N", 1.0, 0.3333, 0.2383], ["H", 0.3333, 1.0, 0.2604], ["H", 0.1667, 0.1667, 0.2604], ["H", 0.3333, 0.5, 0.2604], ["H", 0.5, 0.8333, 0.2604], ["H", 0.6667, 0.6667, 0.2604], ["H", 0.6667, 0.1667, 0.2604], ["H", 0.8333, 0.5, 0.2604], ["H", 0.0, 0.8333, 0.2604], ["H", 1.0, 0.3333, 0.2604], ["O", 0.7219, 0.0079, 0.6945], ["O", 0.6128, 0.3128, 0.7002], ["Tb", 0.8772, 0.8095, 0.7726], ["O", 0.5368, 0.5022, 0.8214], ["Tb", 0.6467, 0.4699, 0.9306], ["O", 0.6478, 0.7291, 0.7769], ["O", 0.2325, 0.4273, 0.792], ["Si", 0.1439, 0.2549, 0.7875], ["O", 0.6939, 0.8282, 0.6491], ["O", 0.421, 0.3193, 0.733], ["Tb", 0.111, 0.5732, 0.8845], ["O", 0.5212, 0.6171, 0.6869], ["O", 0.8645, 0.6389, 0.8179], ["O", 0.3526, 0.6309, 0.6488], ["Tb", 0.4348, 0.1791, 0.8782], ["O", 0.4018, 0.6021, 0.757], ["O", 0.8513, 0.9353, 0.7333], ["O", 0.071, 0.9376, 0.7994], ["O", 0.4835, 0.486, 0.9573], ["Si", 0.166, 0.9956, 0.6562], ["Si", 0.8652, 0.6173, 0.7294], ["O", 0.8325, 0.8454, 0.916], ["O", 0.7507, 0.0219, 0.9166], ["Tb", 0.6559, 0.1556, 0.9313], ["Tb", 0.5518, 0.0763, 0.7739], ["O", 0.4258, 0.7409, 0.8454], ["Si", 0.5217, 0.251, 0.7298], ["O", 0.9523, 0.9924, 0.9569], ["O", 0.0015, 0.7568, 0.7428], ["Tb", 0.8569, 0.8944, 0.6815], ["O", 0.7775, 0.6218, 0.8922], ["O", 0.1772, 0.8629, 0.961], ["O", 0.0897, 0.2232, 0.7547], ["O", 0.2335, 0.6751, 0.7816], ["Tb", 0.3316, 0.816, 0.8165], ["O", 0.0387, 0.3936, 0.9151], ["O", 0.6031, 0.7215, 0.8819], ["Si", 0.9911, 0.2363, 0.6647], ["O", 0.1193, 0.7577, 0.9048], ["O", 0.7569, 0.1493, 0.8575], ["Tb", 0.6453, 0.4973, 0.6741], ["O", 0.0335, 0.5574, 0.6442], ["O", 0.1143, 0.4707, 0.7453], ["O", 0.9752, 0.4695, 0.8019], ["Tb", 0.5831, 0.9149, 0.8725], ["O", 0.4509, 0.0791, 0.7292], ["Si", 0.0058, 0.3629, 0.9489], ["O", 0.0064, 0.498, 0.9626], ["O", 0.9422, 0.3262, 0.6846], ["Tb", 0.1901, 0.2031, 0.718], ["O", 0.8481, 0.1567, 0.6441], ["Tb", 0.5413, 0.4847, 0.7753], ["Tb", 0.2156, 0.8761, 0.7221], ["Si", 0.7626, 0.76, 0.8859], ["O", 0.3343, 0.6761, 0.9613], ["O", 0.5212, 0.0114, 0.8321], ["O", 0.4466, 0.4459, 0.6458], ["Tb", 0.3247, 0.5175, 0.9347], ["O", 0.4768, 0.0006, 0.899], ["O", 0.6197, 0.2984, 0.7592], ["Si", 0.6559, 0.166, 0.8343], ["O", 0.8226, 0.6395, 0.9588], ["O", 0.0177, 0.1862, 0.8099], ["O", 0.6835, 0.3517, 0.6454], ["Tb", 0.9668, 0.3048, 0.8379], ["O", 0.7994, 0.662, 0.7021], ["O", 0.5288, 0.0003, 0.6502], ["O", 0.1882, 0.0355, 0.7483], ["O", 0.1147, 0.709, 0.8371], ["Si", 0.801, 0.9424, 0.9388], ["O", 0.8668, 0.669, 0.6463], ["Si", 0.3809, 0.5181, 0.6682], ["O", 0.5043, 0.8631, 0.783], ["Tb", 0.3266, 0.8343, 0.9312], ["O", 0.0526, 0.6978, 0.6903], ["O", 0.591, 0.2651, 0.8423], ["O", 0.7544, 0.5855, 0.7562], ["O", 0.1432, 0.3517, 0.9611], ["O", 0.6741, 0.8507, 0.9606], ["Si", 0.2169, 0.0459, 0.7827], ["O", 0.0108, 0.1308, 0.6861], ["Si", 0.9663, 0.5761, 0.8249], ["O", 0.7519, 0.1203, 0.7471], ["Si", 0.016, 0.6829, 0.657], ["O", 0.1675, 0.4433, 0.8565], ["O", 0.1227, 0.3165, 0.6432], ["Tb", 0.6808, 0.4841, 0.8528], ["O", 0.227, 0.0427, 0.8652], ["Tb", 0.5038, 0.8195, 0.681], ["O", 0.4922, 0.003, 0.9597], ["O", 0.4713, 0.4082, 0.8818], ["Si", 0.2372, 0.5446, 0.7691], ["Si", 0.5326, 0.7611, 0.7635], ["O", 0.3339, 0.0032, 0.79], ["O", 0.631, 0.3023, 0.9039], ["Tb", 0.4017, 0.5387, 0.8547], ["Tb", 0.6985, 0.1961, 0.6731], ["O", 0.584, 0.847, 0.7328], ["O", 0.9034, 0.4749, 0.8539], ["O", 0.7371, 0.2139, 0.8032], ["O", 0.0187, 0.9769, 0.6437], ["Tb", 0.1165, 0.5326, 0.7003], ["O", 0.6534, 0.3211, 0.9607], ["O", 0.8576, 0.852, 0.8596], ["O", 0.255, 0.4254, 0.6907], ["O", 0.8631, 0.2198, 0.96], ["Tb", 0.995, 0.7964, 0.9346], ["Tb", 0.0561, 0.8814, 0.8462], ["O", 0.3219, 0.6572, 0.9031], ["O", 0.893, 0.4873, 0.7258], ["O", 0.3089, 0.7535, 0.7045], ["O", 0.1482, 0.8394, 0.6437], ["Tb", 0.8765, 0.3514, 0.7619], ["Si", 0.7415, 0.9906, 0.729], ["O", 0.3043, 0.1235, 0.6438], ["O", 0.263, 0.207, 0.7928], ["O", 0.1609, 0.9949, 0.6907]]}, "structure_after_r2scan": {"lattice_angstrom": [[9.567, 5.524, 0.0], [-9.567, 5.524, 0.0], [0.0, 0.0, 46.275]], "sites_fractional": [["Ga", 0.0034, 0.5026, 0.6047], ["Ga", 0.1714, 0.8334, 0.6025], ["Ga", 0.0024, 0.9991, 0.6024], ["Ga", 0.1621, 0.3303, 0.6042], ["Ga", 0.3381, 0.6615, 0.6075], ["Ga", 0.3352, 0.1647, 0.6059], ["Ga", 0.4926, 0.4908, 0.6062], ["Ga", 0.6715, 0.8328, 0.6092], ["Ga", 0.506, 0.9993, 0.6105], ["Ga", 0.6705, 0.3348, 0.607], ["Ga", 0.8364, 0.666, 0.6066], ["Ga", 0.8364, 0.1656, 0.6048], ["N", 0.1758, 0.6682, 0.592], ["N", 0.3407, 0.9994, 0.5927], ["N", 0.17, 0.1672, 0.5913], ["N", 0.3314, 0.4962, 0.5917], ["N", 0.5037, 0.8319, 0.5945], ["N", 0.5011, 0.3299, 0.5927], ["N", 0.6655, 0.6612, 0.5945], ["N", 0.8344, 0.9974, 0.5918], ["N", 0.6677, 0.1654, 0.5934], ["N", 0.8352, 0.5013, 0.592], ["N", 0.0008, 0.8297, 0.5909], ["N", 0.9977, 0.3351, 0.5908], ["Ga", 0.1686, 0.6664, 0.5499], ["Ga", 0.336, 0.0007, 0.5504], ["Ga", 0.1679, 0.1674, 0.5496], ["Ga", 0.3333, 0.5001, 0.55], ["Ga", 0.5006, 0.8338, 0.5517], ["Ga", 0.5004, 0.333, 0.5505], ["Ga", 0.6665, 0.6663, 0.5513], ["Ga", 0.8323, 0.9992, 0.5499], ["Ga", 0.6659, 0.1661, 0.551], ["Ga", 0.8331, 0.5001, 0.5502], ["Ga", 0.9992, 0.832, 0.5492], ["Ga", 0.9993, 0.3336, 0.5494], ["N", 0.0, 0.5, 0.5364], ["N", 0.1667, 0.8333, 0.5364], ["N", 0.0, 0.0, 0.5364], ["N", 0.1667, 0.3333, 0.5364], ["N", 0.3333, 0.6667, 0.5364], ["N", 0.3333, 0.1667, 0.5364], ["N", 0.5, 0.5, 0.5364], ["N", 0.6667, 0.8333, 0.5364], ["N", 0.5, 0.0, 0.5364], ["N", 0.6667, 0.3333, 0.5364], ["N", 0.8333, 0.6667, 0.5364], ["N", 0.8333, 0.1667, 0.5364], ["Ga", 0.0, 0.5, 0.4941], ["Ga", 0.1667, 0.8333, 0.4941], ["Ga", 0.0, 0.0, 0.4941], ["Ga", 0.1667, 0.3333, 0.4941], ["Ga", 0.3333, 0.6667, 0.4941], ["Ga", 0.3333, 0.1667, 0.4941], ["Ga", 0.5, 0.5, 0.4941], ["Ga", 0.6667, 0.8333, 0.4941], ["Ga", 0.5, 0.0, 0.4941], ["Ga", 0.6667, 0.3333, 0.4941], ["Ga", 0.8333, 0.6667, 0.4941], ["Ga", 0.8333, 0.1667, 0.4941], ["N", 0.1667, 0.6667, 0.4802], ["N", 0.3333, 1.0, 0.4802], ["N", 0.1667, 0.1667, 0.4802], ["N", 0.3333, 0.5, 0.4802], ["N", 0.5, 0.8333, 0.4802], ["N", 0.5, 0.3333, 0.4802], ["N", 0.6667, 0.6667, 0.4802], ["N", 0.8333, 1.0, 0.4802], ["N", 0.6667, 0.1667, 0.4802], ["N", 0.8333, 0.5, 0.4802], ["N", 0.0, 0.8333, 0.4802], ["N", 1.0, 0.3333, 0.4802], ["Ga", 0.1667, 0.6667, 0.4379], ["Ga", 0.3333, 1.0, 0.4379], ["Ga", 0.1667, 0.1667, 0.4379], ["Ga", 0.3333, 0.5, 0.4379], ["Ga", 0.5, 0.8333, 0.4379], ["Ga", 0.5, 0.3333, 0.4379], ["Ga", 0.6667, 0.6667, 0.4379], ["Ga", 0.8333, 1.0, 0.4379], ["Ga", 0.6667, 0.1667, 0.4379], ["Ga", 0.8333, 0.5, 0.4379], ["Ga", 0.0, 0.8333, 0.4379], ["Ga", 1.0, 0.3333, 0.4379], ["N", 0.0, 0.5, 0.4241], ["N", 0.1667, 0.8333, 0.4241], ["N", 0.0, 0.0, 0.4241], ["N", 0.1667, 0.3333, 0.4241], ["N", 0.3333, 0.6667, 0.4241], ["N", 0.3333, 0.1667, 0.4241], ["N", 0.5, 0.5, 0.4241], ["N", 0.6667, 0.8333, 0.4241], ["N", 0.5, 0.0, 0.4241], ["N", 0.6667, 0.3333, 0.4241], ["N", 0.8333, 0.6667, 0.4241], ["N", 0.8333, 0.1667, 0.4241], ["Ga", 0.0, 0.5, 0.3818], ["Ga", 0.1667, 0.8333, 0.3818], ["Ga", 0.0, 0.0, 0.3818], ["Ga", 0.1667, 0.3333, 0.3818], ["Ga", 0.3333, 0.6667, 0.3818], ["Ga", 0.3333, 0.1667, 0.3818], ["Ga", 0.5, 0.5, 0.3818], ["Ga", 0.6667, 0.8333, 0.3818], ["Ga", 0.5, 0.0, 0.3818], ["Ga", 0.6667, 0.3333, 0.3818], ["Ga", 0.8333, 0.6667, 0.3818], ["Ga", 0.8333, 0.1667, 0.3818], ["N", 0.1667, 0.6667, 0.368], ["N", 0.3333, 1.0, 0.368], ["N", 0.1667, 0.1667, 0.368], ["N", 0.3333, 0.5, 0.368], ["N", 0.5, 0.8333, 0.368], ["N", 0.5, 0.3333, 0.368], ["N", 0.6667, 0.6667, 0.368], ["N", 0.8333, 1.0, 0.368], ["N", 0.6667, 0.1667, 0.368], ["N", 0.8333, 0.5, 0.368], ["N", 0.0, 0.8333, 0.368], ["N", 1.0, 0.3333, 0.368], ["H", 0.3333, 1.0, 0.3459], ["H", 0.1667, 0.1667, 0.3459], ["H", 0.3333, 0.5, 0.3459], ["H", 0.5, 0.8333, 0.3459], ["H", 0.6667, 0.6667, 0.3459], ["H", 0.6667, 0.1667, 0.3459], ["H", 0.8333, 0.5, 0.3459], ["H", 0.0, 0.8333, 0.3459], ["H", 1.0, 0.3333, 0.3459], ["Ga", 0.999, 0.5071, 0.001], ["Ga", 0.1626, 0.8373, 1.0], ["Ga", 0.9884, 1.0, 0.9971], ["Ga", 0.1641, 0.3401, 0.0005], ["Ga", 0.3305, 0.6698, 0.0002], ["Ga", 0.3326, 0.1694, 0.0065], ["Ga", 0.4941, 0.503, 0.9997], ["Ga", 0.6632, 0.8349, 0.9991], ["Ga", 0.5016, 0.0027, 0.9997], ["Ga", 0.6643, 0.3344, 0.9994], ["Ga", 0.8256, 0.6632, 0.9987], ["Ga", 0.836, 0.178, 1.0], ["N", 0.1651, 0.6735, 0.0145], ["N", 0.3326, 0.0023, 0.0142], ["N", 0.1611, 0.1668, 0.0116], ["N", 0.3295, 0.5022, 0.0146], ["N", 0.4993, 0.8358, 0.0141], ["N", 0.498, 0.3371, 0.0145], ["N", 0.6627, 0.668, 0.0135], ["N", 0.83, 0.0067, 0.0131], ["N", 0.6667, 0.1696, 0.0139], ["N", 0.8295, 0.5007, 0.0142], ["N", 0.9932, 0.8363, 0.0124], ["N", 0.0001, 0.3393, 0.0152], ["Ga", 0.1667, 0.6673, 0.0561], ["Ga", 0.3335, 0.9984, 0.0566], ["Ga", 0.1636, 0.1663, 0.056], ["Ga", 0.3332, 0.5007, 0.0562], ["Ga", 0.5003, 0.8334, 0.0558], ["Ga", 0.5019, 0.3357, 0.0567], ["Ga", 0.6666, 0.6672, 0.0555], ["Ga", 0.8324, 0.0008, 0.0554], ["Ga", 0.6671, 0.1671, 0.0558], ["Ga", 0.833, 0.5004, 0.0559], ["Ga", 0.9983, 0.8333, 0.0551], ["Ga", 0.9995, 0.3341, 0.0565], ["N", 0.0, 0.5, 0.07], ["N", 0.1667, 0.8333, 0.07], ["N", 0.0, 0.0, 0.07], ["N", 0.1667, 0.3333, 0.07], ["N", 0.3333, 0.6667, 0.07], ["N", 0.3333, 0.1667, 0.07], ["N", 0.5, 0.5, 0.07], ["N", 0.6667, 0.8333, 0.07], ["N", 0.5, 0.0, 0.07], ["N", 0.6667, 0.3333, 0.07], ["N", 0.8333, 0.6667, 0.07], ["N", 0.8333, 0.1667, 0.07], ["Ga", 0.0, 0.5, 0.1122], ["Ga", 0.1667, 0.8333, 0.1122], ["Ga", 0.0, 0.0, 0.1122], ["Ga", 0.1667, 0.3333, 0.1122], ["Ga", 0.3333, 0.6667, 0.1122], ["Ga", 0.3333, 0.1667, 0.1122], ["Ga", 0.5, 0.5, 0.1122], ["Ga", 0.6667, 0.8333, 0.1122], ["Ga", 0.5, 0.0, 0.1122], ["Ga", 0.6667, 0.3333, 0.1122], ["Ga", 0.8333, 0.6667, 0.1122], ["Ga", 0.8333, 0.1667, 0.1122], ["N", 0.1667, 0.6667, 0.1261], ["N", 0.3333, 1.0, 0.1261], ["N", 0.1667, 0.1667, 0.1261], ["N", 0.3333, 0.5, 0.1261], ["N", 0.5, 0.8333, 0.1261], ["N", 0.5, 0.3333, 0.1261], ["N", 0.6667, 0.6667, 0.1261], ["N", 0.8333, 1.0, 0.1261], ["N", 0.6667, 0.1667, 0.1261], ["N", 0.8333, 0.5, 0.1261], ["N", 0.0, 0.8333, 0.1261], ["N", 1.0, 0.3333, 0.1261], ["Ga", 0.1667, 0.6667, 0.1684], ["Ga", 0.3333, 1.0, 0.1684], ["Ga", 0.1667, 0.1667, 0.1684], ["Ga", 0.3333, 0.5, 0.1684], ["Ga", 0.5, 0.8333, 0.1684], ["Ga", 0.5, 0.3333, 0.1684], ["Ga", 0.6667, 0.6667, 0.1684], ["Ga", 0.8333, 1.0, 0.1684], ["Ga", 0.6667, 0.1667, 0.1684], ["Ga", 0.8333, 0.5, 0.1684], ["Ga", 0.0, 0.8333, 0.1684], ["Ga", 1.0, 0.3333, 0.1684], ["N", 0.0, 0.5, 0.1822], ["N", 0.1667, 0.8333, 0.1822], ["N", 0.0, 0.0, 0.1822], ["N", 0.1667, 0.3333, 0.1822], ["N", 0.3333, 0.6667, 0.1822], ["N", 0.3333, 0.1667, 0.1822], ["N", 0.5, 0.5, 0.1822], ["N", 0.6667, 0.8333, 0.1822], ["N", 0.5, 0.0, 0.1822], ["N", 0.6667, 0.3333, 0.1822], ["N", 0.8333, 0.6667, 0.1822], ["N", 0.8333, 0.1667, 0.1822], ["Ga", 0.0, 0.5, 0.2245], ["Ga", 0.1667, 0.8333, 0.2245], ["Ga", 0.0, 0.0, 0.2245], ["Ga", 0.1667, 0.3333, 0.2245], ["Ga", 0.3333, 0.6667, 0.2245], ["Ga", 0.3333, 0.1667, 0.2245], ["Ga", 0.5, 0.5, 0.2245], ["Ga", 0.6667, 0.8333, 0.2245], ["Ga", 0.5, 0.0, 0.2245], ["Ga", 0.6667, 0.3333, 0.2245], ["Ga", 0.8333, 0.6667, 0.2245], ["Ga", 0.8333, 0.1667, 0.2245], ["N", 0.1667, 0.6667, 0.2383], ["N", 0.3333, 1.0, 0.2383], ["N", 0.1667, 0.1667, 0.2383], ["N", 0.3333, 0.5, 0.2383], ["N", 0.5, 0.8333, 0.2383], ["N", 0.5, 0.3333, 0.2383], ["N", 0.6667, 0.6667, 0.2383], ["N", 0.8333, 1.0, 0.2383], ["N", 0.6667, 0.1667, 0.2383], ["N", 0.8333, 0.5, 0.2383], ["N", 0.0, 0.8333, 0.2383], ["N", 1.0, 0.3333, 0.2383], ["H", 0.3333, 1.0, 0.2604], ["H", 0.1667, 0.1667, 0.2604], ["H", 0.3333, 0.5, 0.2604], ["H", 0.5, 0.8333, 0.2604], ["H", 0.6667, 0.6667, 0.2604], ["H", 0.6667, 0.1667, 0.2604], ["H", 0.8333, 0.5, 0.2604], ["H", 0.0, 0.8333, 0.2604], ["H", 1.0, 0.3333, 0.2604], ["O", 0.7188, 0.0067, 0.6946], ["O", 0.6145, 0.3093, 0.7032], ["Tb", 0.9099, 0.8319, 0.767], ["O", 0.5603, 0.4885, 0.8336], ["Tb", 0.6271, 0.4733, 0.9326], ["O", 0.6838, 0.744, 0.781], ["O", 0.2551, 0.4076, 0.7957], ["Si", 0.1467, 0.2368, 0.7982], ["O", 0.6963, 0.8379, 0.648], ["O", 0.3741, 0.2778, 0.7214], ["Tb", 0.1696, 0.6118, 0.8784], ["O", 0.5244, 0.6187, 0.686], ["O", 0.839, 0.552, 0.8189], ["O", 0.3615, 0.6397, 0.6475], ["Tb", 0.4331, 0.1692, 0.8786], ["O", 0.4393, 0.5884, 0.7626], ["O", 0.8742, 0.9543, 0.7297], ["O", 0.0693, 0.9098, 0.8024], ["O", 0.4691, 0.4835, 0.9609], ["Si", 0.1631, 0.9964, 0.6562], ["Si", 0.884, 0.5911, 0.7356], ["O", 0.8459, 0.8638, 0.9132], ["O", 0.7486, 0.0266, 0.9188], ["Tb", 0.6589, 0.1661, 0.9312], ["Tb", 0.5489, 0.0735, 0.7711], ["O", 0.3798, 0.716, 0.8492], ["Si", 0.4935, 0.2397, 0.7282], ["O", 0.9526, 0.9936, 0.9571], ["O", 0.0239, 0.7423, 0.7436], ["Tb", 0.8679, 0.9168, 0.6783], ["O", 0.7743, 0.6245, 0.8963], ["O", 0.1655, 0.8548, 0.9606], ["O", 0.0464, 0.1898, 0.7694], ["O", 0.2369, 0.635, 0.7788], ["Tb", 0.3262, 0.7943, 0.8114], ["O", 0.0428, 0.3966, 0.9138], ["O", 0.6165, 0.7376, 0.8794], ["Si", 0.9977, 0.2541, 0.6641], ["O", 0.1205, 0.7715, 0.8985], ["O", 0.7438, 0.1232, 0.8585], ["Tb", 0.6429, 0.492, 0.6772], ["O", 0.0279, 0.5575, 0.6427], ["O", 0.1598, 0.426, 0.744], ["O", 0.9958, 0.4214, 0.8099], ["Tb", 0.5493, 0.8962, 0.8749], ["O", 0.4457, 0.0715, 0.7275], ["Si", 0.0097, 0.37, 0.9478], ["O", 0.0086, 0.5046, 0.9616], ["O", 0.9468, 0.3404, 0.6844], ["Tb", 0.1548, 0.2031, 0.7247], ["O", 0.8525, 0.165, 0.6444], ["Tb", 0.6005, 0.4932, 0.7874], ["Tb", 0.2185, 0.8799, 0.7201], ["Si", 0.7706, 0.7635, 0.8848], ["O", 0.331, 0.6719, 0.9614], ["O", 0.5073, 0.9911, 0.8328], ["O", 0.4441, 0.4456, 0.6452], ["Tb", 0.3266, 0.5082, 0.9313], ["O", 0.47, 0.0136, 0.9012], ["O", 0.5564, 0.2889, 0.7613], ["Si", 0.6507, 0.1432, 0.8338], ["O", 0.8147, 0.64, 0.9594], ["O", 0.0492, 0.1881, 0.8258], ["O", 0.6804, 0.351, 0.6463], ["Tb", 0.9843, 0.2808, 0.8578], ["O", 0.8028, 0.6085, 0.7079], ["O", 0.5302, 0.0029, 0.6502], ["O", 0.1537, 0.0172, 0.7509], ["O", 0.1116, 0.6855, 0.834], ["Si", 0.8029, 0.9428, 0.9386], ["O", 0.8668, 0.6751, 0.6484], ["Si", 0.3824, 0.5215, 0.6671], ["O", 0.5123, 0.8544, 0.7823], ["Tb", 0.3305, 0.8397, 0.9348], ["O", 0.0595, 0.6901, 0.6905], ["O", 0.5939, 0.248, 0.8436], ["O", 0.7902, 0.5903, 0.763], ["O", 0.1432, 0.3549, 0.9608], ["O", 0.6776, 0.8388, 0.9598], ["Si", 0.2069, 0.0221, 0.7841], ["O", 0.0144, 0.1471, 0.6858], ["Si", 0.9693, 0.5325, 0.8271], ["O", 0.7507, 0.1093, 0.7474], ["Si", 0.0148, 0.6801, 0.6578], ["O", 0.199, 0.4348, 0.8666], ["O", 0.127, 0.3292, 0.6422], ["Tb", 0.7186, 0.4644, 0.8605], ["O", 0.2289, 0.0594, 0.8641], ["Tb", 0.5051, 0.8199, 0.6801], ["O", 0.5005, 0.0067, 0.9606], ["O", 0.4459, 0.4374, 0.9002], ["Si", 0.2685, 0.5161, 0.7699], ["Si", 0.5589, 0.7564, 0.7659], ["O", 0.3242, 0.9757, 0.7856], ["O", 0.6375, 0.3212, 0.9019], ["Tb", 0.4253, 0.5386, 0.8604], ["Tb", 0.6982, 0.1991, 0.6745], ["O", 0.6036, 0.8312, 0.7338], ["O", 0.9332, 0.4629, 0.8603], ["O", 0.7235, 0.1916, 0.8019], ["O", 0.0235, 0.9892, 0.642], ["Tb", 0.1291, 0.5348, 0.7051], ["O", 0.638, 0.317, 0.9609], ["O", 0.8698, 0.8286, 0.8577], ["O", 0.2546, 0.4379, 0.6891], ["O", 0.8643, 0.2301, 0.9598], ["Tb", 0.9855, 0.7833, 0.9323], ["Tb", 0.0749, 0.8662, 0.8512], ["O", 0.3611, 0.6966, 0.9051], ["O", 0.9269, 0.4695, 0.737], ["O", 0.3179, 0.7562, 0.7066], ["O", 0.1451, 0.8398, 0.6442], ["Tb", 0.9229, 0.3109, 0.7691], ["Si", 0.7448, 0.985, 0.7283], ["O", 0.3059, 0.1216, 0.6447], ["O", 0.2581, 0.1789, 0.7964], ["O", 0.1344, 0.9809, 0.6902]]}, "definitions": "The barrier for holes is the channel's valence edge less the insulator's, and that for electrons is the insulator's conduction edge less the channel's. By our own rule, the glass's valence edge passes over one filled level for every 20 anions, which in oxides usually puts it 0.2 to 0.7 eV under the highest, and with nitrogen can put it further. Its conduction edge passes over up to as many empty levels that are spread over fewer than ten atoms.", "run_times": ["r²SCAN and HSE06 on the channel's crystal in our DFT code (4 atoms): 11 s on 16 vCPUs (Intel Xeon).", "melt, quench and vibrations of the glass with PET-MAD, 6 runs (108 atoms): 1,714 to 2,424 s each on 4 vCPUs (AMD EPYC).", "r²SCAN relaxation of the glass in our DFT code, 6 runs (108 atoms): 284 to 584 s each on 16 vCPUs (Intel Xeon).", "levels of the glass in our DFT code, once with HSE06 and twice with dielectric-dependent PBE0, 6 runs (108 atoms): 328 to 396 s each on 16 vCPUs (Intel Xeon).", "melt and quench of the insulator on the channel with PET-MAD, 10 runs (285 atoms): 568 to 1,985 s each on 16 vCPUs (AMD EPYC, Intel Xeon).", "r²SCAN relaxation of the stack in our DFT code, 10 runs (375 atoms): 320 to 768 s each on 16 vCPUs (AMD EPYC, Intel Xeon)."]}